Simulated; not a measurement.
{"material": "P-6m2 TaN(10-11) on Cmcm BaCu₄S₃(010)", "family": "metals on semiconductors and insulators", "design": {"substrate": "BaCu4S3", "film": "TaN P-6m2", "fit": 1}, "method": "One abrupt interface between two stoichiometric slabs in vacuum, at 0 K, with the film strained to the substrate. Indices are on the axes of each space group's standard setting. Each crystal was relaxed beforehand in r²SCAN+rVV10 in VASP. The learned potential PET-MAD ranked its faces and endings, and with D3 chose the arrangement, and but for magnetic metals and some other magnets set the film's thinning and inner displacements and each slab's far face, which DFT holds as they are. r²SCAN+rVV10 in our DFT code (PAW, 480 eV, dipole correction) relaxed up to 6 Å on each side of the interface, and the same atoms of each slab alone, for up to three pairs of endings. The values are those of the pair with the highest work of separation less the cost of its two cuts, which is the potential's less what the bare slabs gain in DFT. Band edges are those of the unstrained bulk crystals in HSE06, plus any spin–orbit shift from r²SCAN in VASP, lined up by the atoms' potentials in each slab's middle, and followed to the interface along any field there.", "check_against_measurements": {"summary": "The barriers were compared with published measurements on 249 pairs, whatever face was measured and with a pair's two barriers related by its measured gap, and were 0.45 eV off for electrons and 0.53 for holes (root mean square), with the largest misses on wide gaps. Their differences between two substrates under one metal beat predicting none, though for electrons only narrowly without the gaps of over 5 eV, but those between two metals on one substrate didn't: they were 0.44 eV off against 0.38, though 70% of those measured at 0.2 eV or more had the right sign. The works were compared with those of 62 pairs, mostly from liquid drops on ceramics or glass and then raised by 28% (the median by which the solid metals' calculated surface energies exceed their liquids' measured surface tensions), and were 0.76 J/m² too high on average, most of all on nitrides, SiC and diamond, and their differences were worse than predicting none (1.04 against 0.54 J/m²). The dipole is unchecked. Where two metals' barriers were calculated to differ by 0.65 eV or more, the measured difference was typically a third of that, so a ranking of metals is the calculation's, and may not hold in real contacts. The 25 electron barriers that were calculated at 0.6 eV or less, with 1.5 eV or more for holes, were 0.5 eV too low on average. About a fifth of the library was added after this comparison: most of its magnets, ordered alloys and semimetals, every crystal of over 24 atoms, and those with Pr, Nd or a noble gas. Eleven electron barriers with those metals, seven of them Cr's, were then 0.77 eV off, or 0.43 without Cr on BN, which was 2.2 eV too low. Three more were stopped unfinished.", "properties": {"electron barrier": {"bar": "missed, with an error in a change of substrate of 0.63 eV, against a bar of 0.40 and 1.31 for predicting no change", "least_change_taken_as_resolved": "0.65 eV"}, "hole barrier": {"bar": "missed, with an error in a change of substrate of 0.80 eV, against a bar of 0.40 and 1.71 for predicting no change", "least_change_taken_as_resolved": "0.8 eV"}}, "failed": {"a barrier's change between two metals on one substrate": "an error of 0.44 eV, against a bar of 0.40 and 0.38 for predicting no change", "work of separation": "an error in a change of 1.04 J/m², against a bar of 0.45 and 0.54 for predicting no change"}}, "known_limit": "Against measurements of liquid metals on crystals with a gap, this method's works of separation did worse than predicting no change. They are those of ideal, clean faces, and can be many times the measured ones, above all on diamond, SiC and nitrides. Our DFT code often warns that a k-mesh, which is shifted off Γ, lacks the crystal's symmetry. For 107 bulk crystals with that warning, the HSE06 gaps were within 0.1 eV of VASP's. Its effect on the slabs is untested.", "warnings": ["Nothing tests how far the two crystals would react in time, or whether this interface could be grown. Other faces, endings or oxygen contents can give very different values."], "caution": "Some of these results are doubtful; see the notes after them.", "substrate": {"formula": "BaCu4S3", "space_group": "Cmcm", "lattice_lengths_A": [3.927, 14.27, 10.082], "face": "(010)", "cells_in_the_ending": 1, "outer_planes_before_relaxing": "Ba, S₂ at 1.5 Å, Cu₂ at 2.3 Å, S at 2.8 Å (the cut goes through a plane of Ba₂, and leaves it partly filled, with Ba)", "on_the_relaxed_bare_face": "each element's outermost atom lies at a depth of 0.0 Å for Ba, 0.5 Å for S and 1.2 Å for Cu", "hse06_gap_eV": 0.87, "r2scan_rvv10_gap_without_spin_orbit_coupling_eV": 0.17, "spin_orbit_coupling_included": true, "bare_ionisation_energy_eV": 3.27, "bare_electron_affinity_eV": 2.41}, "film": {"formula": "TaN", "space_group": "P-6m2", "lattice_lengths_A": [2.931, 2.931, 2.881], "face": "(10-11)", "cells_in_the_ending": 1, "outer_planes_before_relaxing": "Ta, N at 0.3 Å, Ta at 1.9 Å, N at 2.2 Å", "on_the_relaxed_bare_face": "each element's outermost atom lies at a depth of 0.0 Å for Ta and 0.3 Å for N", "note": "The lattice lengths are the unstrained crystal's, and the bare levels the strained film's.", "bare_work_function_eV": 4.4}, "fit": "7 cells of TaN(10-11) on 2 of BaCu₄S₃(010), with [10-1-2] along [100], in 79.2 Å² and 226 atoms; the film is strained by +2.3% and −1.7% in the plane and +0.0% along its normal", "values": {"electron_barrier_eV": 0.16, "hole_barrier_eV": 0.7, "work_of_separation_J_per_m2": 2.5, "shortest_distance_across_A": 2.06, "interface_dipole_eV": 1.83}, "standard_errors": {"electron_barrier_eV": 0.2, "hole_barrier_eV": 0.2, "interface_dipole_eV": 0.2}, "definitions": {"electron_barrier_eV": "The substrate's conduction edge less the Fermi level.", "hole_barrier_eV": "The Fermi level less the substrate's valence edge.", "work_of_separation_J_per_m2": "The energy to part the interface into two relaxed slabs, with the film still strained.", "shortest_distance_across_A": "The shortest distance between an atom of the substrate and one of the film.", "interface_dipole_eV": "How far joining raises the film's levels against the substrate's, from where a common vacuum level puts them.", "standard_errors": "Rough allowances for tied endings, a field in a slab, charge in r²SCAN's bands or a semimetal's gap on the k-mesh. They aren't statistical, and leave out the method's own error."}, "search": ["the learned potential PET-MAD, with D3's dispersion, relaxed 32 placings, and has a work of separation of 2.47 J/m² for this one", "BaCu₄S₃ ends, before relaxing and in one cell of its face, in Ba, S₂ at 1.5 Å, Cu₂ at 2.3 Å, S at 2.8 Å (the cut goes through a plane of Ba₂, and leaves it partly filled, with Ba)", "TaN ends, before relaxing and in one cell of its face, in Ta, N at 0.3 Å, Ta at 1.9 Å, N at 2.2 Å"], "other_endings": [], "bonding": "shortest distance across 2.06 Å (N–Cu, the film's atom first); contacts within 1.17 times their covalent radii and 0.7 Å of both atoms' shortest: N–Cu 1.3 per nm² at 2.06 Å, Ta–S 10.1 per nm² at 2.38–2.55 Å, Ta–Cu 2.5 per nm² at 2.64–2.71 Å", "structure": {"cell_A": [[-7.854, 0.0, 0.0], [-3.927, -10.082, 0.0], [0.0, 0.0, 53.76]], "symbols": "Ba S S Cu Cu S Cu Cu Cu Cu S Cu Cu S S Ba Ba S S Cu Cu S Cu Cu Cu Cu S Cu Cu S S Ba Ba S S Cu Cu S Cu Cu Cu Cu S Cu Cu S S Ba Ba S S Cu Cu S Cu Cu Cu Cu S Cu Cu S S Ba Ba S S Cu Cu S Cu Cu Cu Cu S Cu Cu S S Ba Ba S S Cu Cu S Cu Cu Cu Cu S Cu Cu S S Ba Ba S S Cu Cu S Cu Cu Cu Cu S Cu Cu S S Ba Ba S S Cu Cu S Cu Cu Cu Cu S Cu Cu S S Ba N Ta N Ta N Ta N Ta N Ta N Ta N Ta N Ta N Ta N Ta N Ta N Ta N Ta N Ta N Ta N Ta N Ta N Ta N Ta N Ta N Ta N Ta N Ta N Ta N Ta N Ta N Ta N Ta N Ta N Ta N Ta N Ta N Ta N Ta N Ta N Ta N Ta N Ta N Ta N Ta N Ta N Ta N Ta N Ta N Ta N Ta N Ta N Ta N Ta", "substrate_atoms": 128, "positions_from_the_learned_potential_A": [[-5.89, -2.52, 6.52], [-7.86, -0.29, 7.01], [-7.86, -4.75, 7.01], [-5.9, -9.55, 7.76], [-5.9, -5.58, 7.76], [-5.89, -7.56, 8.79], [-3.93, -3.79, 9.09], [-3.92, -1.25, 9.09], [-7.86, -6.32, 9.28], [-7.86, -8.81, 9.28], [-5.89, -2.52, 9.86], [-5.89, -0.24, 10.51], [-5.89, -4.8, 10.5], [-7.85, -9.57, 11.39], [-7.85, -5.55, 11.39], [-7.85, -2.52, 12.76], [-5.89, -7.56, 12.86], [-5.89, -0.51, 14.23], [-5.89, -4.53, 14.23], [-7.85, -9.86, 15.05], [-7.85, -5.26, 15.05], [-7.85, -7.56, 15.55], [-5.89, -3.76, 16.35], [-5.89, -1.28, 16.35], [-5.89, -6.32, 16.4], [-5.89, -8.8, 16.4], [-7.85, -2.52, 17.2], [-3.93, -0.22, 17.7], [-3.93, -4.82, 17.7], [-5.89, -9.57, 18.52], [-5.89, -5.55, 18.52], [-5.89, -2.52, 19.9], [-3.93, -7.56, 19.99], [-7.85, -0.51, 21.36], [-7.85, -4.53, 21.36], [-5.89, -9.86, 22.18], [-5.89, -5.26, 22.18], [-5.89, -7.56, 22.68], [-3.93, -3.76, 23.49], [-3.93, -1.28, 23.49], [-7.85, -6.32, 23.53], [-7.85, -8.8, 23.53], [-5.89, -2.52, 24.34], [-5.89, -0.22, 24.84], [-5.89, -4.82, 24.84], [-3.93, -9.57, 25.66], [-3.93, -5.55, 25.66], [-7.85, -2.52, 27.03], [-5.89, -7.56, 27.13], [-5.89, -0.51, 28.5], [-5.89, -4.53, 28.5], [-3.01, -1.49, 30.18], [-7.84, -5.09, 29.52], [-7.92, -7.48, 29.85], [-5.73, -3.88, 30.64], [-6.42, -1.45, 30.41], [-5.87, -6.57, 30.17], [-6.14, -9.18, 30.51], [-3.86, -2.97, 31.54], [-3.27, -0.3, 32.38], [-3.15, -5.06, 32.42], [-1.42, -1.12, 33.72], [-5.05, -5.73, 33.68], [-3.78, -8.51, 32.82], [-1.97, -2.52, 6.52], [-3.93, -0.29, 7.01], [-3.93, -4.75, 7.01], [-9.82, -9.55, 7.76], [-9.82, -5.58, 7.76], [-9.82, -7.56, 8.79], [-7.86, -3.79, 9.09], [-7.85, -1.25, 9.09], [-3.93, -6.32, 9.28], [-3.93, -8.81, 9.28], [-1.96, -2.52, 9.86], [-1.96, -0.24, 10.51], [-1.96, -4.8, 10.5], [-3.93, -9.57, 11.39], [-3.93, -5.55, 11.39], [-3.93, -2.52, 12.76], [-9.82, -7.56, 12.86], [-1.96, -0.51, 14.23], [-1.96, -4.53, 14.23], [-3.93, -9.86, 15.05], [-3.93, -5.26, 15.05], [-3.93, -7.56, 15.55], [-1.96, -3.76, 16.35], [-1.96, -1.28, 16.35], [-9.82, -6.32, 16.4], [-9.82, -8.8, 16.4], [-3.93, -2.52, 17.2], [-7.85, -0.22, 17.7], [-7.85, -4.82, 17.7], [-9.82, -9.57, 18.52], [-9.82, -5.55, 18.52], [-1.96, -2.52, 19.9], [-7.85, -7.56, 19.99], [-3.93, -0.51, 21.36], [-3.93, -4.53, 21.36], [-9.82, -9.86, 22.18], [-9.82, -5.26, 22.18], [-9.82, -7.56, 22.68], [-7.85, -3.76, 23.49], [-7.85, -1.28, 23.49], [-3.93, -6.32, 23.53], [-3.93, -8.8, 23.53], [-1.96, -2.52, 24.34], [-1.96, -0.22, 24.84], [-1.96, -4.82, 24.84], [-7.85, -9.57, 25.66], [-7.85, -5.55, 25.66], [-3.93, -2.52, 27.03], [-9.82, -7.56, 27.13], [-1.96, -0.51, 28.5], [-1.96, -4.53, 28.5], [-3.96, -9.81, 29.38], [-3.89, -5.1, 29.57], [-3.9, -7.56, 29.85], [-1.75, -3.72, 30.7], [-0.97, -1.05, 31.4], [-9.86, -6.34, 30.52], [-8.51, -9.69, 30.08], [-7.55, -2.93, 31.56], [-4.82, -2.72, 33.55], [-7.33, -2.85, 33.85], [-9.03, -9.92, 33.69], [-9.22, -4.44, 33.75], [-7.74, -7.04, 32.92], [-8.6, -9.98, 47.24], [-3.16, -1.34, 47.0], [-6.49, -9.98, 45.43], [-8.74, -9.98, 45.13], [-4.29, -1.34, 43.51], [-6.55, -9.98, 43.23], [-2.11, -1.34, 41.64], [-4.36, -1.34, 41.33], [-7.78, -9.98, 39.76], [-2.16, -1.34, 39.43], [-5.61, -1.34, 37.84], [-7.83, -9.98, 37.54], [-3.45, -1.33, 36.05], [-1.84, -2.78, 35.57], [-4.67, -8.54, 47.24], [-11.01, -9.98, 47.0], [-10.42, -8.54, 45.43], [-4.81, -8.54, 45.13], [-4.29, -9.98, 43.51], [-10.48, -8.54, 43.23], [-9.96, -9.98, 41.64], [-4.36, -9.98, 41.33], [-3.85, -8.54, 39.77], [-10.03, -9.99, 39.44], [-5.6, -9.98, 37.87], [-3.91, -8.55, 37.53], [-11.28, -9.96, 36.0], [-5.62, -1.34, 35.61], [-8.6, -7.1, 47.24], [-7.09, -8.54, 47.0], [-6.49, -7.1, 45.43], [-8.74, -7.1, 45.13], [-8.21, -8.54, 43.51], [-6.55, -7.1, 43.23], [-6.03, -8.54, 41.64], [-8.28, -8.54, 41.33], [-7.77, -7.1, 39.77], [-6.1, -8.54, 39.44], [-9.52, -8.55, 37.88], [-7.83, -7.09, 37.53], [-7.31, -8.51, 36.02], [-5.68, -9.9, 35.68], [-4.67, -5.66, 47.24], [-3.16, -7.1, 47.0], [-2.57, -5.66, 45.43], [-4.81, -5.66, 45.13], [-4.29, -7.1, 43.51], [-2.62, -5.66, 43.23], [-9.96, -7.1, 41.64], [-4.36, -7.1, 41.33], [-3.85, -5.66, 39.77], [-10.02, -7.1, 39.45], [-5.59, -7.09, 37.88], [-3.91, -5.66, 37.55], [-3.39, -7.13, 36.03], [-9.54, -8.54, 35.7], [-8.6, -4.22, 47.24], [-7.09, -5.66, 47.0], [-6.49, -4.22, 45.43], [-8.74, -4.22, 45.13], [-8.21, -5.66, 43.51], [-6.55, -4.22, 43.23], [-6.03, -5.66, 41.64], [-8.28, -5.66, 41.33], [-7.78, -4.22, 39.75], [-6.1, -5.65, 39.44], [-9.52, -5.65, 37.87], [-7.84, -4.22, 37.47], [-7.34, -5.68, 35.99], [-5.6, -7.09, 35.7], [-4.67, -2.78, 47.24], [-3.16, -4.22, 47.0], [-2.57, -2.78, 45.43], [-4.81, -2.78, 45.13], [-4.29, -4.22, 43.51], [-2.62, -2.78, 43.23], [-2.11, -4.22, 41.64], [-4.36, -4.22, 41.33], [-3.85, -2.78, 39.76], [-2.16, -4.21, 39.43], [-5.61, -4.22, 37.84], [-3.93, -2.78, 37.53], [-3.44, -4.23, 36.05], [-9.62, -5.73, 35.69], [-0.74, -1.34, 47.24], [-7.09, -2.78, 47.0], [-6.49, -1.34, 45.43], [-0.89, -1.34, 45.13], [-8.21, -2.78, 43.51], [-6.55, -1.34, 43.23], [-6.03, -2.78, 41.64], [-8.28, -2.78, 41.33], [-7.78, -1.34, 39.75], [-6.11, -2.78, 39.43], [-1.66, -2.78, 37.82], [-7.84, -1.34, 37.47], [-7.33, -2.78, 35.95], [-5.6, -4.22, 35.6]], "relaxed_positions_A": [[-5.89, -2.52, 6.52], [-7.86, -0.29, 7.01], [-7.86, -4.75, 7.01], [-5.9, -9.55, 7.76], [-5.9, -5.58, 7.76], [-5.89, -7.56, 8.79], [-3.93, -3.79, 9.09], [-3.92, -1.25, 9.09], [-7.86, -6.32, 9.28], [-7.86, -8.81, 9.28], [-5.89, -2.52, 9.86], [-5.89, -0.24, 10.51], [-5.89, -4.8, 10.5], [-7.85, -9.57, 11.39], [-7.85, -5.55, 11.39], [-7.85, -2.52, 12.76], [-5.89, -7.56, 12.86], [-5.89, -0.51, 14.23], [-5.89, -4.53, 14.23], [-7.85, -9.86, 15.05], [-7.85, -5.26, 15.05], [-7.85, -7.56, 15.55], [-5.89, -3.76, 16.35], [-5.89, -1.28, 16.35], [-5.89, -6.32, 16.4], [-5.89, -8.8, 16.4], [-7.85, -2.52, 17.2], [-3.93, -0.22, 17.7], [-3.93, -4.82, 17.7], [-5.89, -9.57, 18.52], [-5.89, -5.55, 18.52], [-5.89, -2.52, 19.9], [-3.93, -7.56, 19.99], [-7.85, -0.51, 21.36], [-7.85, -4.53, 21.36], [-5.89, -9.86, 22.18], [-5.89, -5.26, 22.18], [-5.89, -7.56, 22.68], [-3.93, -3.76, 23.49], [-3.93, -1.28, 23.49], [-7.85, -6.32, 23.53], [-7.85, -8.8, 23.53], [-5.89, -2.52, 24.34], [-5.89, -0.22, 24.84], [-5.89, -4.82, 24.84], [-3.93, -9.57, 25.66], [-3.93, -5.55, 25.66], [-7.85, -2.52, 27.03], [-5.89, -7.56, 27.13], [-5.89, -0.51, 28.5], [-5.89, -4.53, 28.5], [-3.02, -1.48, 30.18], [-7.84, -5.13, 29.46], [-7.93, -7.49, 29.81], [-5.77, -3.9, 30.64], [-6.44, -1.46, 30.4], [-5.86, -6.59, 30.2], [-6.15, -9.18, 30.5], [-3.9, -2.95, 31.51], [-3.29, -0.29, 32.39], [-3.19, -4.99, 32.38], [-1.49, -1.11, 33.75], [-5.09, -5.72, 33.7], [-3.79, -8.47, 32.81], [-1.97, -2.52, 6.52], [-3.93, -0.29, 7.01], [-3.93, -4.75, 7.01], [-9.82, -9.55, 7.76], [-9.82, -5.58, 7.76], [-9.82, -7.56, 8.79], [-7.86, -3.79, 9.09], [-7.85, -1.25, 9.09], [-3.93, -6.32, 9.28], [-3.93, -8.81, 9.28], [-1.96, -2.52, 9.86], [-1.96, -0.24, 10.51], [-1.96, -4.8, 10.5], [-3.93, -9.57, 11.39], [-3.93, -5.55, 11.39], [-3.93, -2.52, 12.76], [-9.82, -7.56, 12.86], [-1.96, -0.51, 14.23], [-1.96, -4.53, 14.23], [-3.93, -9.86, 15.05], [-3.93, -5.26, 15.05], [-3.93, -7.56, 15.55], [-1.96, -3.76, 16.35], [-1.96, -1.28, 16.35], [-9.82, -6.32, 16.4], [-9.82, -8.8, 16.4], [-3.93, -2.52, 17.2], [-7.85, -0.22, 17.7], [-7.85, -4.82, 17.7], [-9.82, -9.57, 18.52], [-9.82, -5.55, 18.52], [-1.96, -2.52, 19.9], [-7.85, -7.56, 19.99], [-3.93, -0.51, 21.36], [-3.93, -4.53, 21.36], [-9.82, -9.86, 22.18], [-9.82, -5.26, 22.18], [-9.82, -7.56, 22.68], [-7.85, -3.76, 23.49], [-7.85, -1.28, 23.49], [-3.93, -6.32, 23.53], [-3.93, -8.8, 23.53], [-1.96, -2.52, 24.34], [-1.96, -0.22, 24.84], [-1.96, -4.82, 24.84], [-7.85, -9.57, 25.66], [-7.85, -5.55, 25.66], [-3.93, -2.52, 27.03], [-9.82, -7.56, 27.13], [-1.96, -0.51, 28.5], [-1.96, -4.53, 28.5], [-3.96, -9.83, 29.37], [-3.9, -5.09, 29.58], [-3.89, -7.58, 29.83], [-1.7, -3.72, 30.71], [-0.99, -1.06, 31.43], [-9.87, -6.32, 30.5], [-8.55, -9.7, 30.15], [-7.55, -2.9, 31.62], [-4.83, -2.7, 33.54], [-7.36, -2.82, 33.93], [-9.06, -9.95, 33.72], [-9.27, -4.48, 33.76], [-7.76, -7.07, 32.92], [-8.61, -9.99, 47.31], [-3.17, -1.35, 47.06], [-6.5, -9.99, 45.5], [-8.75, -9.99, 45.19], [-4.3, -1.35, 43.58], [-6.56, -9.99, 43.3], [-2.12, -1.35, 41.71], [-4.37, -1.35, 41.4], [-7.77, -9.99, 39.82], [-2.16, -1.35, 39.49], [-5.59, -1.35, 37.89], [-7.82, -9.99, 37.61], [-3.43, -1.35, 36.1], [-1.83, -2.79, 35.63], [-4.68, -8.55, 47.31], [-11.02, -9.99, 47.06], [-10.43, -8.55, 45.5], [-4.82, -8.55, 45.19], [-4.3, -9.99, 43.58], [-10.49, -8.55, 43.3], [-9.97, -9.99, 41.71], [-4.37, -9.99, 41.4], [-3.84, -8.55, 39.82], [-10.02, -10.0, 39.5], [-5.58, -9.99, 37.91], [-3.89, -8.56, 37.61], [-11.27, -9.96, 36.06], [-5.59, -1.36, 35.68], [-8.61, -7.11, 47.31], [-7.1, -8.55, 47.06], [-6.5, -7.11, 45.5], [-8.75, -7.11, 45.19], [-8.22, -8.55, 43.58], [-6.56, -7.11, 43.3], [-6.04, -8.55, 41.71], [-8.29, -8.55, 41.4], [-7.77, -7.1, 39.82], [-6.09, -8.55, 39.51], [-9.5, -8.55, 37.92], [-7.81, -7.1, 37.61], [-7.31, -8.52, 36.09], [-5.66, -9.9, 35.73], [-4.68, -5.67, 47.31], [-3.17, -7.11, 47.06], [-2.58, -5.67, 45.5], [-4.82, -5.67, 45.19], [-4.3, -7.11, 43.58], [-2.63, -5.67, 43.3], [-9.97, -7.11, 41.71], [-4.37, -7.11, 41.4], [-3.84, -5.66, 39.82], [-10.02, -7.11, 39.51], [-5.57, -7.11, 37.92], [-3.89, -5.67, 37.61], [-3.39, -7.13, 36.09], [-9.54, -8.54, 35.76], [-8.61, -4.23, 47.31], [-7.1, -5.67, 47.06], [-6.5, -4.23, 45.5], [-8.75, -4.23, 45.19], [-8.22, -5.67, 43.58], [-6.56, -4.23, 43.3], [-6.04, -5.67, 41.71], [-8.29, -5.67, 41.4], [-7.77, -4.22, 39.8], [-6.1, -5.66, 39.5], [-9.51, -5.66, 37.92], [-7.83, -4.23, 37.54], [-7.33, -5.7, 36.05], [-5.6, -7.12, 35.75], [-4.68, -2.79, 47.31], [-3.17, -4.23, 47.06], [-2.58, -2.79, 45.5], [-4.82, -2.79, 45.19], [-4.3, -4.23, 43.58], [-2.63, -2.79, 43.3], [-2.12, -4.23, 41.71], [-4.37, -4.23, 41.4], [-3.85, -2.79, 39.81], [-2.16, -4.22, 39.49], [-5.59, -4.22, 37.88], [-3.9, -2.79, 37.6], [-3.43, -4.23, 36.1], [-9.59, -5.76, 35.74], [-0.75, -1.35, 47.31], [-7.1, -2.79, 47.06], [-6.5, -1.35, 45.5], [-0.9, -1.35, 45.19], [-8.22, -2.79, 43.58], [-6.56, -1.35, 43.3], [-6.04, -2.79, 41.71], [-8.29, -2.79, 41.4], [-7.77, -1.35, 39.8], [-6.1, -2.79, 39.49], [-1.65, -2.79, 37.87], [-7.83, -1.35, 37.55], [-7.31, -2.79, 35.99], [-5.58, -4.21, 35.66]], "largest_force_eV_per_A": 0.045}, "notes_on_the_results": {"warnings": ["BaCu₄S₃'s bare levels, and so the dipole, are those of its partly filled plane, and may be far from a real surface's. So may the line-up, where the crystals hardly bond.", "The Fermi level has reached r²SCAN's own conduction band, whose carriers hold it back, so the barriers are less sure. The edges are read just behind the relaxed atoms.", "The joined cell has rearranged, moving an atom of Cu in BaCu₄S₃ by 4.2 Å, and another search could end elsewhere.", "The crystals have begun to react or mix, and the values include that. These atoms have lost at least half of their shortest bonds to their own crystal, and are bonded to the other: 1 S of BaCu₄S₃ (from Cu to Ta).", "The calculated cell of BaCu₄S₃ differs in shape from its measured one by over 5%, so the fit and the strains may not be the real crystal's."]}, "run_times": ["structure search with the learned potential PET-MAD and D3 (226 atoms): 680 s on 16 vCPUs (AMD EPYC).", "r²SCAN+rVV10 potentials and edges of a bulk crystal in our DFT code (16 atoms): 7 s on 16 vCPUs (AMD EPYC).", "HSE06 band edges of a bulk crystal in our DFT code (16 atoms): 11 s on 16 vCPUs (AMD EPYC).", "r²SCAN+rVV10 relaxation of a slab in our DFT code, 3 runs (98 to 226 atoms): 120 to 1,174 s each on 16 vCPUs (AMD EPYC).", "r²SCAN+rVV10 single point of a slab in our DFT code (226 atoms): 499 s on 60 vCPUs (Intel Xeon).", "r²SCAN+rVV10 single point of a slab in our DFT code, 2 runs (98 to 128 atoms): 141 to 312 s each on 16 vCPUs (AMD EPYC)."]}